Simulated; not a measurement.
{"formula": "Ag2NbVS4", "space_group": "P-6m2", "property": "magnetocrystalline anisotropy and orbital moments", "method": {"name": "r²SCAN with spin–orbit coupling, in the projected form, by second variation, summed by tetrahedra", "program": "dft", "known_error": "On 20 ferromagnetic metals in our tests, given their measured structures and orders, it had the measured easy direction for 16 and the anisotropy constant within a factor of two for 10, but another order can reverse its sign. r²SCAN has no unique form for spins that can tilt. On 60 random magnets with small cells, in the DFT code but with smearing, older PAW data and coarser k-meshes, the spin–orbit part in its multicollinear form, which we trust less, differed from the projected form's by a median of 21%, and had the other sign for 6. In the projected form, second variation came within 10% of self-consistent runs for 56 of the 58 of those that had both."}, "notes": ["The anisotropy is for 0 K, and includes the dipolar energy. We haven't tested the orbital moments against measurements.", "An element's sites are numbered as they come in the structure.", "The remaining notes are on the crystal's structure and ground state.", "r²SCAN can give a metal moments that are too large, or that the real one lacks, and can choose the wrong order."], "caution": "The crystal's structure or ground state is in some doubt; see the notes after the results.", "values": {"anisotropy_constant_MJ_per_m3": 0.014, "anisotropy_energy_meV_per_magnetic_atom": 0.013, "easy_axis": "a", "hard_axis": "c", "direction_is_clear_of_the_k_point_error": true, "orbital_moments_μB": {"spins along a": {"V": -0.014}, "spins along [120]": {"V": -0.01}}}, "structure": {"cell": {"a": 3.314, "c": 15.515}, "sites": [["Ag", "2g", 0, 0, 0.2546], ["Nb", "1c", "1/3", "2/3", 0], ["V", "1f", "2/3", "1/3", 0.5], ["S", "2g", 0, 0, 0.1004], ["S", "2g", 0, 0, 0.4083]], "relaxed_in": "r²SCAN", "starting_structure": "a calculated one from the Open Quantum Materials Database"}, "ground_state": {"method": "r²SCAN", "program": "dft", "energy_above_hull_meV_per_atom": 16, "magnetic_order": "antiferromagnetic"}, "notes_on_the_results": {"notes": ["In the calculated order, spins are opposed in 2/3 of the V–V pairs at 3.31 Å. The real crystal's pattern can be another.", "Spin–orbit coupling is added to the collinear state by second variation. In r²SCAN the spin moments within atomic spheres are V ±1.09, S2 ±0.04 μB.", "The easiest direction is a. Spins along [120] cost 0.0127 meV per magnetic atom more, and along c, the hardest, 0.0201. The barrier between the first two is K = 0.0138 MJ/m³, to within about 0.0005 from the k-points and how they are summed. The order has less symmetry than the crystal, and this is for the domain whose spins are reversed by the shortest step along [110] and kept by that along a.", "In meV per magnetic atom, the energy along [120] less that along a is made of +0.0025 from spin–orbit coupling in second variation with smearing, +0.0000 from removing the smearing and +0.0103 from the dipolar fields between the atoms (without a sample's shape). Half the change in each element's spin–orbit energy is Ag +0.0009, Nb +0.0000, V +0.0030, S −0.0013. That splits what two elements cause together equally between them, and would add up to the first part if second order were exact.", "Orbital moments are means over a site's atoms, projected on orthogonalised (Löwdin) atomic orbitals, in second variation, and positive where parallel to the atom's spin.", "The dipolar part is summed over the spin density of the run without spin–orbit coupling. It leaves out each atom's field on itself, taking an atom to be all the points that lie nearest to it. With touching spheres as the atoms, it would be +0.0098 meV per magnetic atom, in place of +0.0103.", "In its projected form, r²SCAN sees the spin density only along the direction that is being tested, so a tilt of the spins away from that direction has no exchange field.", "The finest k-mesh has 1,152 points. The directions' energies are summed on it by tetrahedra, which have no smearing but converge more slowly with the k-mesh. The density, the spin and orbital moments and the elements' shares have a Gaussian smearing of 0.1 eV. The PAW data and the cutoff, of 462 eV, are the defaults of the DFT code.", "The remaining notes are on the crystal's structure and ground state.", "In its magnetic order, a distortion strains the crystal by up to 0.3% and shifts atoms by up to 0.05 Å, which is averaged out in the structure that is given.", "The ground state's bands, in r²SCAN, touch or overlap only slightly, and that functional can close a real gap."]}, "run_times": {"this_property": ["r²SCAN single point (16 atoms, 144 k-points, spin-polarised): 30 s on 8 vCPUs (Intel Xeon).", "NumPy and SciPy, dipolar sum over the spin density: 6 s on 8 vCPUs (Intel Xeon).", "r²SCAN single point with force-theorem magnetic anisotropy, continued from the converged state (16 atoms, 144 k-points, 1,152-point k-mesh for the non-self-consistent bands, spin-polarised): 7.3 min on 8 vCPUs (Intel Xeon).", "Together these used 63 vCPU-minutes."]}}